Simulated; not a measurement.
{"formula": "BaCo(PO4)2", "space_group": "R-3", "property": "relaxed structure and formation energy", "method": {"name": "r²SCAN+U (U = 2.3 eV on Co)", "program": "dft", "known_error": "On oxides and halides with a U in our tests, it missed measured formation enthalpies by 0.03 eV per atom and volumes by 1% on average. Its competing phases and elements may have used any of our builds. Put on one zero, their energies agreed within 0.13 meV per atom in nine of ten, but about one magnetic run in fifty ended in another state."}, "notes": ["A learned potential took the relaxation's first steps, and DFT finished it. No distortion of lower symmetry was looked for, except any that an order of spins or orbitals brings, so the crystal may be unstable against one.", "The hull is built from a list of measured and predicted phases of these elements, in the same method. Most of those were relaxed by a learned potential and then loosely by DFT, which in a few left the potential's cell as it was.", "The energies of the metals with a U, and of O₂, F₂ and Cl₂, each have a shift that is fitted to measured formation enthalpies.", "A label such as O1 counts that element's sites, in the structure's order.", "The formation energy is relative to bcc Ba, Co's fitted energy, black P (measured enthalpies usually start from red P or else from white P, which lies higher) and O₂'s fitted energy.", "Our list of phases has no other structure of this formula, so none was compared.", "Its gap is called direct or indirect in the zone of the magnetic cell, which is twice as large as the crystal's primitive cell and folds its bands.", "In our tests on oxides, the gap in r²SCAN with a U missed measured ones by 0.5 eV on average, and was about as often too wide as too narrow.", "r²SCAN+U can choose the wrong magnetic order, or give one to a crystal that really has none."], "caution": "Some of these results are doubtful; see the notes after them.", "values": {"formation_energy_eV_per_atom": -2.332, "energy_above_hull_meV_per_atom": 91, "band_gap_eV": 1.39, "gap_is_direct": false, "least_direct_gap_eV": 1.49, "density_g_per_cm3": 4.41, "volume_Å3_per_atom": 12.13, "magnetic_order": "antiferromagnetic", "kind_of_order_is_decided_in_this_method": true, "net_moment_μB_per_formula_unit": 0.0, "dimensions_of_bonding": 3, "is_polar": false, "nearest_neighbours_Å": {"P–O": 1.52, "Co–O": 1.87, "Ba–O": 2.81}, "neighbours": {"Ba": "12 O (6 at 2.81 and 6 at 3.19 Å)", "Co": "6 O at 1.87 Å [CoO₆ octahedron]", "P": "4 O (1 at 1.52 and 3 at 1.55 Å)", "O1": "1 P at 1.52 Å and 3 Ba at 2.81 Å", "O2": "1 P at 1.55 Å, 1 Co at 1.87 Å (P–O–Co 132°) and 1 Ba at 3.19 Å"}, "shortest_distances_of_other_pairs_Å": {"Ba–P": 3.52}, "lowest_mixture_of_other_formulas": [{"formula": "BaCoP2O7", "space_group": "P-1", "share_of_atoms": 0.917, "formation_energy_eV_per_atom": -2.643, "structure_is_from": "the Materials Project"}, {"formula": "O2", "share_of_atoms": 0.083}], "energy_above_that_mixture_meV_per_atom": 91}, "structure": {"cell": {"a": 4.715, "c": 22.67}, "sites": [["Ba", "3a", 0, 0, 0], ["Co", "3b", 0, 0, 0.5], ["P", "6c", 0, 0, 0.2346], ["O", "6c", 0, 0, 0.3018], ["O", "18f", 0.0042, 0.3696, 0.8817]], "relaxed_in": "r²SCAN+U (U = 2.3 eV on Co)", "before_relaxation": {"source": "a calculated one from the Alexandria database", "space_group": "R-3", "cell": {"a": 4.779, "c": 23.126}, "sites": [["Ba", "3a", 0, 0, 0], ["Co", "3b", 0, 0, 0.5], ["P", "6c", 0, 0, 0.2339], ["O", "6c", 0, 0, 0.3006], ["O", "18f", 0.0044, 0.372, 0.8816]]}}, "notes_on_the_results": {"notes": ["Through its 12 O, Ba shares edges with 6 Ba and 6 P, and corners with 6 Co. Through its 6 O, Co shares corners with 6 Ba and 6 P. Through its 4 O, P shares edges with 3 Ba, and corners with 3 Co.", "Occupations of the d shells' natural orbitals, out of 1 for each spin, with U = 2.3 eV on Co: Co, majority 1.00 × 3, 0.51 × 2 and minority 1.00, 0.99, 0.37 × 2, 0.24.", "The electrons with a U may settle in several states, and this is the lowest that a search found in this cell."]}, "run_times": {"relaxation_and_ground_state": ["The learned potential PET-OMat, first guess at the structure, which DFT may not use (12 atoms): 12 s on 4 vCPUs (AMD EPYC).", "r²SCAN+U single point, 16 runs: from 6 s (12 atoms, 64 k-points, light settings) to 32 s (12 atoms, 200 k-points, spin-polarised, light settings) on 4 vCPUs (AMD EPYC), summing to 4.4 min.", "r²SCAN+U single point, 8 runs (spin-polarised): from 10 s (12 atoms, 256 k-points) to 36 s (24 atoms, 128 k-points) on 16 vCPUs (AMD EPYC), summing to 3.1 min.", "r²SCAN+U relaxation, 6 runs (12 atoms, spin-polarised): from 15 s (256 k-points, 4 steps) to 68 s (256 k-points, 12 steps) on 16 vCPUs (AMD EPYC), summing to 2.8 min.", "r²SCAN+U search for the lowest filling of the orbitals, 3 runs (spin-polarised, light settings): from 17 s (24 atoms, 12 k-points) to 72 s (12 atoms, 25 k-points) on 4 vCPUs (AMD EPYC), summing to 2.2 min.", "r²SCAN+U single point with band energies, 3 runs (24 atoms, 128 k-points, spin-polarised): from 25 s (bands at 15 k-points) to 46 s (bands at 136 k-points) on 16 vCPUs (AMD EPYC), summing to 1.7 min.", "Together these used 2.5 vCPU-hours."]}}